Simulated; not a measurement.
{"series": "Ions by the loss of N2 from M(N2), in the gas", "what_changes": "the central atom, M", "about": "These values are gathered from the members' own records, and the series may have further members that aren't given here. A pair of members is compared in the methods that have both. The methods disagree on it if two put it in opposite orders, each by more than any stated margin, and it's otherwise too close to tell if one is within that margin. Signs are counted likewise. A percentage is null where the mean size is within the margin. Agreement between methods doesn't show that they're right.", "quantities": [{"quantity": "the threshold at 0 K of dissociative ionisation, in eV", "methods_and_checks": ["A threshold is the least energy that an electron has to bring for the parts at rest, with no barrier or resonance calculated, and a negative one means that the step gives out energy. Single points in PySCF, in a triple-zeta basis with diffuse functions (quadruple zeta for CCSD(T)), on ωB97X-D3(BJ) structures, with a shared spin–orbit shift and, unless the value is vertical, zero-point energy. A member may never have been made. Each ion has the lowest form that any start reached. Other isomers weren't searched for, and may lie lower. The check that follows covers only the members that are marked as within it. On 16 measured thresholds of dissociative ionisation (of halomethanes, three hydrides and three carbonyls), ωB97M-V is off by a mean of 0.25 eV (2.1%), which passes the limit of 3% that was set beforehand, as do its trends."], "members": [{"member": "e⁻ + Mo(N2) → Mo⁺ + N2 + 2 e⁻", "note": "Mo(N2) has its N2 only loosely held, 4.0 Å from Mo at the nearest, with no true bond.", "ωB97M-V": 6.9, "PBE0-D3(BJ)": 7.21, "r²SCAN-D4": 7.49, "B2GP-PLYP-D3(BJ)": 6.99, "CCSD(T)": 7.09}, {"member": "e⁻ + W(N2) → W⁺ + N2 + 2 e⁻", "note": "The methods disagree on the spin of W(N2): the septet is lower in PBE0-D3(BJ) and r²SCAN-D4, by up to 0.16 eV. The relaxed W(N2) is taken as the quintet in every method.", "ωB97M-V": 8.31, "PBE0-D3(BJ)": 8.34, "r²SCAN-D4": 8.46, "B2GP-PLYP-D3(BJ)": 8.26, "CCSD(T)": 8.18}, {"member": "e⁻ + Ru(N2) → Ru⁺ + N2 + 2 e⁻", "note": "CCSD(T) is unsure, since its triples move it by 0.61 eV for this value. One determinant may give only part of the spin–orbit lowering of the free Ru⁺, so thresholds that produce it may be too high.", "ωB97M-V": 7.46, "PBE0-D3(BJ)": 8.0, "r²SCAN-D4": 8.47, "B2GP-PLYP-D3(BJ)": 7.88, "CCSD(T)": 7.67}, {"member": "e⁻ + Rh(N2) → Rh⁺ + N2 + 2 e⁻", "note": "One determinant may give only part of the spin–orbit lowering of the free Rh⁺, so thresholds that produce it may be too high.", "ωB97M-V": 8.07, "PBE0-D3(BJ)": 8.4, "r²SCAN-D4": 8.73, "B2GP-PLYP-D3(BJ)": 8.38, "CCSD(T)": 8.26}, {"member": "e⁻ + Ir(N2) → Ir⁺ + N2 + 2 e⁻", "note": "The methods disagree on the spin of Ir⁺: the triplet is lower in ωB97M-V, by up to 0.13 eV. The relaxed Ir⁺ is taken as the quintet in every method. CCSD(T) is unsure, since its triples move it by 0.65 eV for this value.", "ωB97M-V": 9.68, "PBE0-D3(BJ)": 9.9, "r²SCAN-D4": 10.16, "B2GP-PLYP-D3(BJ)": 9.9, "CCSD(T)": 9.59}, {"member": "e⁻ + Ni(N2) → Ni⁺ + N2 + 2 e⁻", "note": "ωB97M-V is 0.79 eV from CCSD(T) for this value, so the main value is unsure. CCSD(T) is unsure, since its triples move it by 1.27 eV for this value.", "ωB97M-V": 7.73, "PBE0-D3(BJ)": 8.12, "r²SCAN-D4": 9.17, "B2GP-PLYP-D3(BJ)": 9.12, "CCSD(T)": 8.53}, {"member": "e⁻ + Cu(N2) → Cu⁺ + N2 + 2 e⁻", "note": "Cu(N2) has its N2 only loosely held, 3.3 Å from Cu at the nearest, with no true bond.", "ωB97M-V": 7.69, "PBE0-D3(BJ)": 8.01, "r²SCAN-D4": 8.29, "B2GP-PLYP-D3(BJ)": 7.84, "CCSD(T)": 7.75}, {"member": "e⁻ + Ag(N2) → Ag⁺ + N2 + 2 e⁻", "note": "Ag(N2) has its N2 only loosely held, 3.4 Å from Ag at the nearest, with no true bond.", "ωB97M-V": 7.26, "PBE0-D3(BJ)": 7.65, "r²SCAN-D4": 7.81, "B2GP-PLYP-D3(BJ)": 7.57, "CCSD(T)": 7.56}, {"member": "e⁻ + Au(N2) → Au⁺ + N2 + 2 e⁻", "note": "Au(N2) has its N2 only loosely held, 3.3 Å from Au at the nearest, with no true bond.", "ωB97M-V": 8.93, "PBE0-D3(BJ)": 9.31, "r²SCAN-D4": 9.64, "B2GP-PLYP-D3(BJ)": 9.28, "CCSD(T)": 9.18}], "agreement": {"margin": 0.05, "all methods": {"on_each_member's_sign": {"agree": 9, "disagree": 0}, "on_each_pair's_order": {"agree": 30, "disagree": 4, "too_close_to_tell": 2}}, "PBE0-D3(BJ) against ωB97M-V": {"on_each_member's_sign": {"agree": 9, "disagree": 0}, "on_each_pair's_order": {"agree": 33, "disagree": 1, "too_close_to_tell": 2}, "mean_difference": 0.323, "mean_absolute_difference_as_percent_of_the_mean_size": 4.0, "mean_absolute_difference_in_changes_between_members_as_percent_of_their_mean_size": 15.2}, "r²SCAN-D4 against ωB97M-V": {"on_each_member's_sign": {"agree": 9, "disagree": 0}, "on_each_pair's_order": {"agree": 30, "disagree": 4, "too_close_to_tell": 2}, "mean_difference": 0.688, "mean_absolute_difference_as_percent_of_the_mean_size": 8.6, "mean_absolute_difference_in_changes_between_members_as_percent_of_their_mean_size": 39.2}, "B2GP-PLYP-D3(BJ) against ωB97M-V": {"on_each_member's_sign": {"agree": 9, "disagree": 0}, "on_each_pair's_order": {"agree": 31, "disagree": 3, "too_close_to_tell": 2}, "mean_difference": 0.354, "mean_absolute_difference_as_percent_of_the_mean_size": 4.6, "mean_absolute_difference_in_changes_between_members_as_percent_of_their_mean_size": 39.8}, "CCSD(T) against ωB97M-V": {"on_each_member's_sign": {"agree": 9, "disagree": 0}, "on_each_pair's_order": {"agree": 32, "disagree": 3, "too_close_to_tell": 1}, "mean_difference": 0.198, "mean_absolute_difference_as_percent_of_the_mean_size": 3.1, "mean_absolute_difference_in_changes_between_members_as_percent_of_their_mean_size": 29.0}}}, {"quantity": "the threshold at 0 K of dissociative attachment, with the electron on what remains, in eV", "methods_and_checks": ["A threshold is the least energy that an electron has to bring for the parts at rest, with no barrier or resonance calculated, and a negative one means that the step gives out energy. Single points in PySCF, in a triple-zeta basis with diffuse functions (quadruple zeta for CCSD(T)), on ωB97X-D3(BJ) structures, with a shared spin–orbit shift and, unless the value is vertical, zero-point energy. A member may never have been made. Each ion has the lowest form that any start reached. Other isomers weren't searched for, and may lie lower. Thresholds of attachment aren't checked against measurements."], "members": [{"member": "e⁻ + Mo(N2) → Mo⁻ + N2", "note": "Mo(N2) has its N2 only loosely held, 4.0 Å from Mo at the nearest, with no true bond.", "ωB97M-V": -0.63, "PBE0-D3(BJ)": -0.33, "r²SCAN-D4": -0.31, "B2GP-PLYP-D3(BJ)": -0.55, "CCSD(T)": -0.7}, {"member": "e⁻ + W(N2) → W⁻ + N2", "note": "The methods disagree on the spin of W(N2): the septet is lower in PBE0-D3(BJ) and r²SCAN-D4, by up to 0.16 eV. The relaxed W(N2) is taken as the quintet in every method. The spin–orbit shift, which is only rough for a transition metal's ions, is 0.48 eV for this value.", "ωB97M-V": -0.32, "PBE0-D3(BJ)": -0.23, "r²SCAN-D4": -0.15, "B2GP-PLYP-D3(BJ)": -0.28, "CCSD(T)": -0.55}, {"member": "e⁻ + Ru(N2) → Ru⁻ + N2", "note": "One determinant may give only part of the spin–orbit lowering of the free Ru⁻, so thresholds that produce it may be too high.", "ωB97M-V": -0.37, "PBE0-D3(BJ)": -0.08, "r²SCAN-D4": 0.12, "B2GP-PLYP-D3(BJ)": -0.14, "CCSD(T)": -0.57}, {"member": "e⁻ + Rh(N2) → Rh⁻ + N2", "note": "One determinant may give only part of the spin–orbit lowering of the free Rh⁻, so thresholds that produce it may be too high.", "ωB97M-V": -0.04, "PBE0-D3(BJ)": -0.04, "r²SCAN-D4": 0.02, "B2GP-PLYP-D3(BJ)": 0.02, "CCSD(T)": -0.31}, {"member": "e⁻ + Ir(N2) → Ir⁻ + N2", "ωB97M-V": -0.58, "PBE0-D3(BJ)": -0.37, "r²SCAN-D4": -0.27, "B2GP-PLYP-D3(BJ)": -0.41, "CCSD(T)": -0.74}, {"member": "e⁻ + Ni(N2) → Ni⁻ + N2", "note": "ωB97M-V is 0.59 eV from CCSD(T) for this value, so the main value is unsure. CCSD(T) is unsure, since its triples move it by 0.82 eV for this value.", "ωB97M-V": -0.83, "PBE0-D3(BJ)": -0.71, "r²SCAN-D4": -0.09, "B2GP-PLYP-D3(BJ)": 0.48, "CCSD(T)": -0.24}, {"member": "e⁻ + Cu(N2) → Cu⁻ + N2", "note": "Cu(N2) has its N2 only loosely held, 3.3 Å from Cu at the nearest, with no true bond.", "ωB97M-V": -1.1, "PBE0-D3(BJ)": -1.07, "r²SCAN-D4": -1.22, "B2GP-PLYP-D3(BJ)": -1.05, "CCSD(T)": -1.22}, {"member": "e⁻ + Ag(N2) → Ag⁻ + N2", "note": "Ag(N2) has its N2 only loosely held, 3.4 Å from Ag at the nearest, with no true bond.", "ωB97M-V": -1.09, "PBE0-D3(BJ)": -1.1, "r²SCAN-D4": -1.2, "B2GP-PLYP-D3(BJ)": -1.13, "CCSD(T)": -1.27}, {"member": "e⁻ + Au(N2) → Au⁻ + N2", "note": "Au(N2) has its N2 only loosely held, 3.3 Å from Au at the nearest, with no true bond. ωB97M-V is 0.41 eV from CCSD(T) for this value, so the main value is unsure.", "ωB97M-V": -1.85, "PBE0-D3(BJ)": -2.02, "r²SCAN-D4": -2.22, "B2GP-PLYP-D3(BJ)": -2.1, "CCSD(T)": -2.26}], "agreement": {"margin": 0.05, "all methods": {"on_each_member's_sign": {"agree": 6, "disagree": 2, "too_close_to_tell": 1}, "on_each_pair's_order": {"agree": 27, "disagree": 6, "too_close_to_tell": 3}}, "PBE0-D3(BJ) against ωB97M-V": {"on_each_member's_sign": {"agree": 8, "disagree": 0, "too_close_to_tell": 1}, "on_each_pair's_order": {"agree": 32, "disagree": 0, "too_close_to_tell": 4}, "mean_difference": 0.0956, "mean_absolute_difference_as_percent_of_the_mean_size": 17.9, "mean_absolute_difference_in_changes_between_members_as_percent_of_their_mean_size": 29.2}, "r²SCAN-D4 against ωB97M-V": {"on_each_member's_sign": {"agree": 7, "disagree": 1, "too_close_to_tell": 1}, "on_each_pair's_order": {"agree": 29, "disagree": 4, "too_close_to_tell": 3}, "mean_difference": 0.166, "mean_absolute_difference_as_percent_of_the_mean_size": 39.5, "mean_absolute_difference_in_changes_between_members_as_percent_of_their_mean_size": 65.5}, "B2GP-PLYP-D3(BJ) against ωB97M-V": {"on_each_member's_sign": {"agree": 7, "disagree": 1, "too_close_to_tell": 1}, "on_each_pair's_order": {"agree": 28, "disagree": 5, "too_close_to_tell": 3}, "mean_difference": 0.183, "mean_absolute_difference_as_percent_of_the_mean_size": 32.7, "mean_absolute_difference_in_changes_between_members_as_percent_of_their_mean_size": 65.1}, "CCSD(T) against ωB97M-V": {"on_each_member's_sign": {"agree": 8, "disagree": 0, "too_close_to_tell": 1}, "on_each_pair's_order": {"agree": 28, "disagree": 5, "too_close_to_tell": 3}, "mean_difference": -0.117, "mean_absolute_difference_as_percent_of_the_mean_size": 32.7, "mean_absolute_difference_in_changes_between_members_as_percent_of_their_mean_size": 43.1}}}]}